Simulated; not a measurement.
{"formula": "NaCa2PbCl8", "space_group": "P2/m", "property": "refractive index and optical absorption", "method": {"name": "r²SCAN+rVV10 by independent particles, moved to HSE06's gap, without excitons, local fields, phonons or spin–orbit coupling", "program": "dft", "known_error": "We have no test on magnets, and in our tests on 54 other crystals with direct gaps over 1.2 eV, it missed the refractive index measured below the gap by 3% on average."}, "notes": ["The onsets share the error of HSE06's gap. We have no test on such magnets, and in our tests on 44 magnetic insulators of 3d metals HSE06 missed the measured gap by 0.7 eV on average.", "The remaining notes are on the crystal's structure and ground state.", "r²SCAN+rVV10 can choose the wrong magnetic order, or give one to a crystal that really has none."], "caution": "Some of these results are doubtful; see the notes after them.", "structure": {"cell": {"a": 6.154, "b": 8.235, "c": 6.484, "beta": 90.14}, "sites": [["Na", "1a", 0, 0, 0], ["Ca", "2l", 0.5, 0.2417, 0.5], ["Pb", "1b", 0, 0.5, 0], ["Cl", "2m", 0.2642, 0, 0.3386], ["Cl", "2n", 0.2568, 0.5, 0.3506], ["Cl", "4o", 0.2444, 0.2574, 0.8462]], "relaxed_in": "r²SCAN+rVV10", "starting_structure": "a calculated one from the Alexandria database"}, "values": {"refractive_index_at_long_wavelengths": 2.22, "electronic_permittivity": 4.93, "refractive_index_at_589_nm": 1.66, "refractive_index_at_589_nm_by_polarisation": {"at 17° from a": 1.52, "along b": 1.67, "at 17° from c": 1.78}, "birefringence_at_long_wavelengths": 0.329, "birefringence_at_589_nm": 0.256, "abbe_number": null, "onset_of_direct_absorption_at_1_per_μm_eV": 0.89, "onset_above_band_gap_eV": 0.07, "onset_of_direct_absorption_at_10_per_μm_eV": 0.89, "direct_absorption_at_589_nm_per_μm": 5.6, "efficiency_of_an_ideal_solar_cell_0.5_μm_thick_by_direct_absorption_percent": 17.3}, "ground_state": {"method": "r²SCAN+rVV10", "program": "dft", "energy_above_hull_meV_per_atom": 68, "magnetic_order": "antiferromagnetic"}, "notes_on_the_results": {"notes": ["Every transition is moved up by 0.53 eV, which makes the least direct gap 0.89 eV, as in HSE06. The band gap in HSE06 is 0.83 eV, and without phonons nothing is absorbed between the two.", "The transition across r²SCAN+rVV10's least direct gap is weak: its Kane energy 2|p|²/m is 0.04 eV, as a mean over polarisations. No transition at that point up to 3.0 eV higher has a mean Kane energy of 1 eV. But absorption is strong just above that gap, so the transition across the least direct gap doesn't describe the edge.", "Up to 8 eV, the mean ε₂, smoothed by 0.1 eV, has peaks of 1.9 at 1.7 eV, 0.95 at 3.0 eV, 2.0 at 4.3 eV and 1.6 at 6.0 eV.", "Light of 589 nm lies above the direct gap, so the index there is the real part of a complex one, which we haven't tested and which can change fast with the wavelength. The mean index doesn't rise from 656 nm to 486, where it is 1.71 and 1.70, so it has no Abbe number.", "Sunlight (AM1.5G) offers 53.0 mA/cm² above the band gap of 0.83 eV, of which a film 500 nm thick on a mirror, with no reflection at its front, absorbs 35.4 by direct transitions. With only the radiative loss of a perfect absorber with that gap, a film's efficiency would be 17.3%. That is as uncertain as the absorption near the edge.", "The shift exceeds the gap that it corrects, so the strength of the absorption near the edge is uncertain. Where that absorption is strong, the index is uncertain too, even at long wavelengths. In a magnet one shift for all transitions is crude, and those within an ion's own shell, which colour many such crystals, are missing. If p, d or f levels of Pb form a band edge, spin–orbit coupling mixes them, which can brighten a weak or forbidden transition, though not one that parity forbids.", "The remaining notes are on the crystal's structure and ground state.", "In r²SCAN+rVV10, a gap as narrow as this crystal's is often half the real one, or less.", "By the formula's charges, its Pb has a partly filled s shell, so in the real crystal those ions may split into two valences, and have no moments. In our tests the lowest forms of BaBiO₃, SrBiO₃ and BiO₂ had two Bi sites and no moments."]}, "run_times": {"this_property": ["HSE06 single point with band energies, 2 runs (24 atoms, 12 k-points, spin-polarised): 72 s (bands at 7 k-points) and 77 s (bands at 9 k-points) on 32 vCPUs (Intel Xeon).", "r²SCAN+rVV10 single point with independent-particle optics (24 atoms, 128 k-points, 236 bands, k·p interpolation between the k-points, spin-polarised): 3.4 min on 16 vCPUs (Intel Xeon).", "r²SCAN+rVV10 single point with independent-particle optics (24 atoms, 128 k-points, 1 k-point for the optics, 51 empty bands, spin-polarised): 2.0 min on 16 vCPUs (Intel Xeon).", "Together these used 2.8 vCPU-hours."]}}